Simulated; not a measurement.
{"formula": "RbAg2ZrBr8", "space_group": "P-1", "property": "relaxed structure and formation energy", "method": {"name": "r²SCAN+rVV10", "program": "dft"}, "notes": ["The hull is built from a list of measured and predicted phases of these elements, in the same method. Most of those were relaxed by a learned potential and then loosely by DFT, which in a few left the potential's cell as it was.", "In our tests the cohesive energies of 22 transition metals missed by 0.4 eV per atom on average, and a compound carries its elements' errors in proportion.", "The states at the Fermi level are averaged over about 0.1 eV.", "A label such as Br1 counts that element's sites, in the structure's order.", "Our list of phases has no other structure of this formula, so none was compared."], "caution": "Some of these results are doubtful; see the notes after them.", "values": {"formation_energy_eV_per_atom": -1.131, "energy_above_hull_meV_per_atom": 51, "cohesive_energy_eV_per_atom": 3.21, "band_gap_eV": 0.0, "states_at_fermi_level_per_eV_per_atom": 0.19, "unenhanced_sommerfeld_coefficient_mJ_per_K2_per_mol_of_atoms": 0.46, "density_g_per_cm3": 4.58, "volume_Å3_per_atom": 31.19, "magnetic_order": "none", "dimensions_of_bonding": 3, "is_polar": false, "nearest_neighbours_Å": {"Ag–Br": 2.58, "Zr–Br": 2.62, "Rb–Br": 3.39}, "neighbours": {"Rb": "10 Br at 3.39 to 3.96 Å", "Ag": "5 Br at 2.58 to 3.11 Å [1 more Br at 3.62 Å]", "Zr": "6 Br (2 at 2.62, 2 at 2.64 and 2 at 2.65 Å) [ZrBr₆ octahedron]", "Br1": "1 Zr at 2.65 Å, 1 Ag at 3.11 Å (Zr–Br–Ag 108°) and 2 Rb at 3.76 and 3.96 Å", "Br2": "1 Zr at 2.62 Å, 1 Ag at 2.97 Å (Zr–Br–Ag 81°) and 1 Rb at 3.39 Å", "Br3": "1 Ag at 2.64 Å and 1 Zr at 2.64 Å (Ag–Br–Zr 88°)", "Br4": "2 Ag at 2.58 and 2.68 Å (88° apart), 1 Br at 3.07 Å and 2 Rb at 3.55 and 3.77 Å"}, "shortest_distances_of_other_pairs_Å": {"Ag–Zr": 3.65, "Ag–Ag": 3.65}, "lowest_mixture_of_other_formulas": [{"formula": "Ag3Br4", "space_group": "C2/m", "share_of_atoms": 0.389, "formation_energy_eV_per_atom": -0.397, "structure_is_by_analogy": true}, {"formula": "Rb2ZrBr6", "space_group": "Fm-3m", "share_of_atoms": 0.375, "formation_energy_eV_per_atom": -1.861, "structure_is_by_analogy": true}, {"formula": "ZrBr4", "space_group": "P2/c", "share_of_atoms": 0.208, "formation_energy_eV_per_atom": -1.582, "structure_is_by_analogy": true}, {"formula": "Br2", "share_of_atoms": 0.028}], "energy_above_that_mixture_meV_per_atom": 51}, "structure": {"cell": {"a": 6.65, "b": 6.7, "c": 8.684, "alpha": 78.79, "beta": 82.26, "gamma": 83.03}, "sites": [["Rb", "1a", 0, 0, 0], ["Ag", "2i", 0.4522, 0.5147, 0.2098], ["Zr", "1g", 0, 0.5, 0.5], ["Br", "2i", 0.0789, 0.5635, 0.7763], ["Br", "2i", 0.1747, 0.8261, 0.3563], ["Br", "2i", 0.3513, 0.2707, 0.4794], ["Br", "2i", 0.485, 0.2141, 0.0419]], "relaxed_in": "r²SCAN+rVV10", "before_relaxation": {"source": "a calculated one from the Alexandria database", "space_group": "P-1", "cell": {"a": 6.69, "b": 7.177, "c": 9.485, "alpha": 74.1, "beta": 80.52, "gamma": 83.73}, "sites": [["Rb", "1a", 0, 0, 0], ["Ag", "2i", 0.4353, 0.4989, 0.2037], ["Zr", "1g", 0, 0.5, 0.5], ["Br", "2i", 0.129, 0.5111, 0.7486], ["Br", "2i", 0.2328, 0.7828, 0.3428], ["Br", "2i", 0.298, 0.2368, 0.4585], ["Br", "2i", 0.4946, 0.2253, 0.0488]]}}, "notes_on_the_results": {"notes": ["DFT reaches this structure both by itself and after a learned potential has taken the relaxation's first steps. No distortion of lower symmetry was looked for, except any that an order of spins or orbitals brings, so the crystal may be unstable against one.", "The crystal's relaxation moved far from the starting structure.", "Through its 5 Br, Ag shares edges with 1 Ag and 1 Zr, and a corner with 1 Zr. Through its 6 Br, Zr shares edges with 2 Ag, and corners with 2 Ag. That count leaves out Rb.", "The formation energy is relative to bcc Rb, fcc Ag, ω-Zr (lower in r²SCAN+rVV10 than its usual form) and solid Br₂.", "No lower state came from starting with parallel or opposed spins. The first, coarse run had moments, which died in the relaxation.", "Its Fermi level lies about 0.3 eV below a gap of about 1.8 eV, with 1 hole between them for every 12 atoms.", "By the formula's charges, there are holes on its Ag or its anions, which r²SCAN+rVV10 may spread too far. So the real crystal may have moments or a gap, as most other salts with such holes do in our calculations."], "on_the_method": {"known_error": "On compounds with a large volume per atom in our tests, it missed measured formation enthalpies by 0.06 eV per atom and volumes by 1.7% on average. Its competing phases and elements may have used any of our builds. Put on one zero, their energies agreed within 0.13 meV per atom in nine of ten, but about one magnetic run in fifty ended in another state."}}, "run_times": {"relaxation_and_ground_state": ["The learned potential PET-MAD, first guess at the structure, which DFT may not use (12 atoms): 13 s on 4 vCPUs (AMD EPYC).", "r²SCAN+rVV10 single point, 13 runs: from 10 s (12 atoms, 75 k-points, light settings) to 46 s (12 atoms, 280 k-points) on 16 vCPUs (Intel Xeon), summing to 4.7 min.", "r²SCAN+rVV10 relaxation, 6 runs (12 atoms, spin-polarised): from 15 s (48 k-points, 2 steps) to 92 s (120 k-points, 10 steps) on 16 vCPUs (Intel Xeon), summing to 6.6 min.", "r²SCAN+rVV10 single point with band energies (12 atoms, 120 k-points, bands at 304 k-points): 29 s on 16 vCPUs (Intel Xeon).", "Together these used 3.2 vCPU-hours."]}}